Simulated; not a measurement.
{"formula": "Rb3TlPu2O9", "space_group": "P-3m1", "property": "relaxed structure and formation energy", "method": {"name": "r²SCAN+U (U = 1 eV on Pu)", "program": "dft", "known_error": "On 18 oxides and halides of Np and Pu in our tests, each left out of the fit of its elements' energies, it missed measured formation enthalpies by 0.04 eV per atom on average, but, partly against estimated enthalpies, it put some halides 0.05 to 0.27 too low."}, "notes": ["A learned potential took the relaxation's first steps, and DFT finished it. No distortion of lower symmetry was looked for, except any that an order of spins or orbitals brings, so the crystal may be unstable against one.", "The values with spin–orbit coupling rest on a further run, with no atom moved and the spins started along c. All the others leave it out.", "The hull is built from a list of measured and predicted phases of these elements, in the same method. Most of those were relaxed by a learned potential and then loosely by DFT, which in a few left the potential's cell as it was.", "The energies of the metals with a U, and of O₂, F₂ and Cl₂, each have a shift that is fitted to measured formation enthalpies.", "The density takes Pu's mass number as 244.", "A label such as Rb1 counts that element's sites, in the structure's order.", "The formation energy is relative to bcc Rb, hcp Tl, Pu's fitted energy and O₂'s fitted energy.", "Our list of phases has no other structure of this formula, so none was compared.", "The moments on plutonium are the spins alone, without the orbital moment, which opposes the spin and is usually as large or larger. The real moments on plutonium, and their order, may be quite different, or they may vanish.", "Plutonium has no stable isotope, so this crystal is radioactive.", "Its two gaps alone don't show whether spin–orbit coupling has inverted the bands.", "The formation energy isn't corrected for spin–orbit coupling.", "In our tests on NpO₂ and PuO₂, the gap in r²SCAN+U was 0.9 to 1.4 eV too narrow (against the measured gaps in McCleskey et al., J. Appl. Phys. 113, 013515, 2013).", "With spin–orbit coupling a gap in r²SCAN+U is usually too narrow, unless the bands are inverted, so it needn't be nearer the real one than the gap without.", "r²SCAN+U can choose the wrong magnetic order, or give one to a crystal that really has none."], "caution": "Some of these results are doubtful; see the notes after them.", "values": {"formation_energy_eV_per_atom": -2.104, "energy_above_hull_meV_per_atom": 124, "band_gap_eV": 0.95, "gap_is_direct": false, "least_direct_gap_eV": 0.99, "density_g_per_cm3": 7.09, "volume_Å3_per_atom": 17.08, "magnetic_order": "antiferromagnetic", "kind_of_order_is_decided_in_this_method": false, "net_moment_μB_per_formula_unit": 0.0, "band_gap_with_spin_orbit_eV": 0.62, "dimensions_of_bonding": 3, "is_polar": false, "nearest_neighbours_Å": {"Pu–O": 1.93, "Tl–O": 2.55, "Rb–O": 3.04}, "neighbours": {"Rb1": "12 O (6 at 3.04 and 6 at 3.09 Å) [RbO₁₂ cuboctahedron]", "Rb2": "12 O (6 at 3.12, 3 at 3.17 and 3 at 3.23 Å) [distorted RbO₁₂ cuboctahedron]", "Tl": "6 O at 2.55 Å [TlO₆ octahedron, angles 86 to 94°]", "Pu": "6 O (3 at 1.93 and 3 at 2.13 Å) [PuO₆ octahedron, uneven bonds]", "O1": "2 Pu at 2.13 Å (180° apart) and 4 Rb (2 at 3.09 and 2 at 3.23 Å)", "O2": "1 Pu at 1.93 Å, 1 Tl at 2.55 Å and 4 Rb (1 at 3.04, 2 at 3.12 and 1 at 3.17 Å)"}, "shortest_distances_of_other_pairs_Å": {"Rb–Pu": 3.76, "Rb–Tl": 3.76}, "lowest_mixture_of_other_formulas": [{"formula": "Rb2PuO4", "space_group": "I4/mmm", "share_of_atoms": 0.467, "formation_energy_eV_per_atom": -2.441, "structure_is_from": "the Materials Project"}, {"formula": "Rb2Pu2O7", "space_group": "P-1", "share_of_atoms": 0.367, "formation_energy_eV_per_atom": -2.572, "structure_is_by_analogy": true}, {"formula": "Tl2O3", "space_group": "Ia-3", "share_of_atoms": 0.167, "formation_energy_eV_per_atom": -0.872, "structure_is_from": "the Materials Project"}], "energy_above_that_mixture_meV_per_atom": 124}, "structure": {"cell": {"a": 6.18, "c": 7.744}, "sites": [["Rb", "1a", 0, 0, 0], ["Rb", "2d", "1/3", "2/3", 0.348], ["Tl", "1b", 0, 0, 0.5], ["Pu", "2d", "1/3", "2/3", 0.8488], ["O", "3e", 0.5, 0, 0], ["O", "6i", 0.1864, 0.8136, 0.7041]], "relaxed_in": "r²SCAN+U (U = 1 eV on Pu)", "before_relaxation": {"source": "a calculated one from the Alexandria database", "space_group": "P-3m1", "cell": {"a": 6.278, "c": 7.915}, "sites": [["Rb", "1a", 0, 0, 0], ["Rb", "2d", "1/3", "2/3", 0.3461], ["Tl", "1b", 0, 0, 0.5], ["Pu", "2d", "1/3", "2/3", 0.8529], ["O", "3e", 0.5, 0, 0], ["O", "6i", 0.1883, 0.8117, 0.7098]]}}, "notes_on_the_results": {"notes": ["Through its 6 O, Tl shares corners with 6 Pu. Through its 6 O, Pu shares corners with 3 Tl and 3 Pu (Pu–O–Pu 180°). That count leaves out Rb.", "The magnetic order is undecided, since a last start reached a state below the one that is given, and no other orders were tried there.", "Relaxed from the opposed order's symmetrised structure, with the net moment held at 4 μB in the primitive cell, the crystal reaches a state with parallel spins that lies 332 meV per Pu below the state that is given, with a gap of about 1.0 eV. That shifts atoms by up to 0.26 Å, and the gain includes any tilts or other moves that come with it. So it would distort, and the values are the undistorted crystal's.", "Occupations of the f shells' natural orbitals, out of 1 for each spin, with U = 1 eV on Pu: Pu, majority 0.99, 0.59, 0.54 × 2, 0.24, 0.22 × 2 and minority 0.33, 0.30 × 2, 0.20, 0.19 × 2, 0.00. These 5f orbitals are found without spin–orbit coupling, which would mix them, so the real states are combinations of them.", "The electrons with a U may settle in several states, and this is the lowest that a search found in this cell.", "The band gap is indirect, from K to A. The least direct gap lies at A."]}, "run_times": {"relaxation_and_ground_state": ["The learned potential PET-OMat, first guess at the structure, which DFT may not use (15 atoms): 17 s on 4 vCPUs (Intel Xeon).", "r²SCAN+U single point, 16 runs (15 atoms): from 15 s (4×4×4 k-mesh, light settings) to 2.3 min (36 k-points, spin-polarised) on 4 vCPUs (Intel Xeon), summing to 17 min.", "r²SCAN+U single point, 8 runs (spin-polarised): from 11 s (30 atoms, 32 k-points, light settings) to 66 s (15 atoms, 36 k-points) on 16 vCPUs, summing to 4.0 min.", "r²SCAN+U search for the lowest filling of the orbitals, 4 runs (15 atoms, spin-polarised, light settings): from 27 s to 7.0 min (both of those: 18 k-points) on 4 vCPUs (Intel Xeon), summing to 15 min.", "r²SCAN+U relaxation, 8 runs (15 atoms, spin-polarised): from 14 s (100 k-points, 2 steps) to 9.6 min (84 k-points, 13 steps) on 16 vCPUs, summing to 23 min.", "r²SCAN+U single point with band energies, 3 runs (15 atoms, 144 k-points, spin-polarised): from 27 s (bands at 85 k-points) to 48 s (bands at 15 k-points) on 16 vCPUs, summing to 1.8 min.", "r²SCAN+U single point with band energies (15 atoms, 4×4×4 k-mesh, bands at 10 k-points, spin-polarised): 91 s on 4 vCPUs (Intel Xeon).", "r²SCAN+U+SOC single point with band energies, 2 runs (15 atoms, 4×4×4 k-mesh): 2.0 min (bands at 10 k-points) and 5.0 min (with a search for the band edges over many further k-points) on 16 vCPUs (Intel Xeon).", "Together these used 12 vCPU-hours."]}}